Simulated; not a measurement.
{"material": "amorphous Hf₇₄La₂₆ oxynitride with 41% N", "nominal_atomic_percent": {"Hf": 29.0, "La": 10.19, "N": 24.93, "O": 35.88}, "how_its_cells_were_made": "The learned potential PET-MAD-S 1.6 cooled 6 melts of about 98 atoms (starting temperature 4400 to 4500 K) at 97 to 99 K/ps, with its pressure corrected to DFT's, to 45% of their starting temperature, and then to 300 K in a few ps. VASP, in r²SCAN+rVV10 without spin, then relaxed each glass's atoms and volume at 0 K. Springs kept the hot anions from pairing. So fast a quench leaves more disorder than a real glass has, and the composition may really crystallise or unmix.", "cells": 6, "density": {"method": "The volume that VASP's r²SCAN+rVV10 gave after the learned potential's quench.", "known_error": "It was 4% from the measured density (root mean square) in 45 oxide glasses and dense films.", "g_per_cm3": 8.77}, "thermal_conductivity": {"method": "Calculated by the harmonic theory of Allen and Feldman, in r²SCAN+rVV10 without spin, by our plane-wave PAW DFT code. That relaxed each cell's atoms again at its volume, to 0.003 eV/Å, and found its force constants by perturbation theory, at 500 eV and Γ. They were interpolated to 4×4×4 wavevectors, with the long-ranged forces of the Born charges. A mode's diffusivity sums its couplings to the others by the heat flux, and we gave that sum's delta function a Gaussian's standard deviation of 0.99 to 1.1 meV, which is four spacings of the lower half of the modes. The modes have Bose–Einstein statistics, and the structure is frozen at every temperature. Anharmonicity, the long free paths of sound waves, any electrons' heat and a film's interfaces are left out.", "known_error": "It usually reads low, and it failed its check on films. For about 55 bulk oxide glasses at room temperature, it gave a median 0.8 of the measured value, and 0.65 to 1.1 for eight in ten. About a quarter of those were measured as diffusivities, which we multiplied by our own heat capacities. For 19 oxide and nitride films the median was 0.8 too, but that range was 0.5 to 1.6, and it predicted the changes between one laboratory's films no better than assuming none. In–Zn and In–Ga–Zn oxides read 0.45 to 0.75, and no oxide of Hf or Zr could be checked. Other temperatures are nearly unchecked, and the cold values can be much lower still, as Si₃N₄'s was at 100 K.", "numerical_tests": "In tests on three to fourteen oxide cells each, other k-points, a higher cutoff or HSE06 moved the value at 300 K by under 2%. Twice the atoms moved Al₂O₃'s by 2%, and SiO₂'s by −1 ± 8%. VASP's force constants, with our own sum, agreed within 3% in two cells.", "cautions": ["Some of these results are doubtful; see the notes after them."], "at_300_k_w_per_m_k": 0.753, "its_standard_error_over_the_cells": 0.01, "by_cell_at_300_k_w_per_m_k": {"1": 0.795, "2": 0.737, "3": 0.746, "4": 0.712, "5": 0.763, "6": 0.766}, "thermal_diffusivity_at_300_k_mm2_per_s": 0.331, "by_temperature_w_per_m_k": {"100 K": 0.405, "150 K": 0.536, "200 K": 0.633, "250 K": 0.704, "300 K": 0.753, "400 K": 0.815, "500 K": 0.849, "600 K": 0.869}, "notes_on_the_results": {"cautions": ["In cell 6, some interpolated modes away from Γ are imaginary, and are left out."]}}, "minimum_thermal_conductivity": {"method": "Cahill and Pohl's formula, for comparison, with the speeds of sound from Voigt's averages of VASP's r²SCAN+rVV10 elastic constants. For those a learned potential proposed how the ions follow a strain.", "known_error": "For about 75 oxides and nitrides, the value at 300 K was a median 1.0 times the measured one, and 0.7 to 1.6 for eight in ten. Such cells' Young's moduli average about a fifth under the measured ones, so the speeds are probably a tenth low.", "longitudinal_and_transverse_speeds_km_per_s": [4.55, 2.38], "at_300_k_w_per_m_k": 0.81, "at_high_temperature_w_per_m_k": 0.88}, "thermodynamics": {"method": "Our harmonic sums over the same r²SCAN+rVV10 modes of our DFT code, at constant volume.", "known_error": "They weren't checked against measurements. They leave out anharmonicity, expansion, the glass transition and the configurational entropy.", "heat_capacity_j_per_g_k": {"100 K": 0.121, "150 K": 0.172, "200 K": 0.21, "250 K": 0.239, "300 K": 0.259, "400 K": 0.286, "500 K": 0.3, "600 K": 0.309}, "vibrational_entropy_at_300_k_j_per_k_and_mole_of_atoms": 22.6, "zero_point_energy_mev_per_atom": 62.5}, "vibrations": {"method": "Our sums over the same harmonic r²SCAN+rVV10 modes and Allen–Feldman diffusivities of our DFT code, with the cells pooled. A participation ratio is 1 where all atoms share a mode's energy equally.", "known_error": "They weren't checked against measurements. In four cells of various glasses, VASP's wavenumbers agreed within about 5 cm⁻¹ (root mean square). So small a cell describes the lowest band poorly, and overstates a localised mode's participation ratio.", "columns": ["per cent of the modes", "their mean diffusivity in mm²/s", "per cent of the conductivity at 300 K", "their mean participation ratio at Γ", "per cent of the infrared intensity at Γ, by the Born charges of every cell"], "by_wavenumber_per_cm": {"0 to 50": [2.6, 0.709, 7.0, 0.17, 0.2], "50 to 100": [10.7, 0.449, 18.3, 0.26, 1.2], "100 to 150": [12.4, 0.383, 17.9, 0.29, 2.1], "150 to 200": [10.1, 0.315, 11.6, 0.32, 3.2], "200 to 250": [7.9, 0.213, 5.9, 0.31, 5.9], "250 to 300": [5.5, 0.223, 4.1, 0.26, 10.1], "300 to 350": [6.3, 0.284, 5.7, 0.27, 19.1], "350 to 400": [6.5, 0.323, 6.3, 0.29, 13.6], "400 to 450": [6.4, 0.333, 5.9, 0.28, 11.9], "450 to 500": [6.6, 0.308, 5.2, 0.28, 9.1], "500 to 550": [6.4, 0.285, 4.3, 0.27, 8.2], "550 to 600": [5.2, 0.274, 3.0, 0.25, 6.2], "600 to 650": [3.6, 0.275, 1.9, 0.25, 4.1], "650 to 700": [3.1, 0.27, 1.4, 0.22, 1.6], "700 to 750": [3.1, 0.215, 1.0, 0.18, 1.8], "750 to 800": [2.4, 0.122, 0.4, 0.11, 1.1], "800 to 850": [0.9, 0.055, 0.1, 0.06, 0.8], "850 to 900": [0.2, 0.014, 0.0, 0.04, 0.1], "900 to 950": [0.1, 0.004, 0.0, 0.02, 0.0]}}, "dielectric_response": {"method": "Perturbation theory in r²SCAN+rVV10 by our DFT code, on a shifted 2×2×2 mesh, with the ions' part from the harmonic modes at Γ. One soft mode can dominate that part in a cell, so these are medians over every cell.", "known_error": "These weren't themselves checked against measurements. In 356 oxide cells both constants were a median 2% above those of a method in VASP, whose static constant erred by about 25% against measured oxides. That one was 1.6 to 1.8 times too high for five of nine films with much La or Zr, and only 0.4 to 0.6 of the four highest measured constants, those of Nb₂O₅, SrTa₂O₆, LaLuO₃ and a bismuth borate.", "electronic_dielectric_constant": 5.5, "static_dielectric_constant": 24.8, "mean_born_charges_e": {"Hf": 4.67, "La": 4.34, "N": -3.27, "O": -2.73}}, "run_times": ["r²SCAN+rVV10 relaxation, perturbation theory with a field and Allen–Feldman sums in our DFT code, 6 runs (97 to 102 atoms): 813 to 968 s each on 16 vCPUs (AMD EPYC)."]}